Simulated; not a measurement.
{"formula": "HgZnS2", "space_group": "R3m", "property": "electric field gradients and quadrupole couplings", "method": {"name": "r²SCAN", "program": "dft", "known_error": "These runs use's own PAW data, which differ from the ground state's."}, "notes": ["The gradients are for atoms at rest. Vzz is the tensor's principal value of largest size. A coupling is the size of eQVzz/h, for the isotope's tabulated quadrupole moment Q (Stone, IAEA, INDC(NDS)-0833, 2021). A site's number counts its element's sites in the structure's order.", "Spin–orbit coupling is left out, which can move the gradients at and beside Hg. In our tests it moved some heavy elements' by next to nothing, and Bi's in Bi₂Se₃ by over half.", "We haven't compared a gradient at Hg with measurement, so the known error doesn't cover it."], "caution": "The crystal's structure or ground state is in some doubt; see the notes after the results.", "values": {"sites": {"Hg": {"Vzz_1e21_V_per_m2": -5.75, "asymmetry": 0.0, "Vzz_axis": "along c (towards a neighbouring S)", "isotope": "201Hg", "quadrupole_coupling_size_MHz": 53.8, "highest_NQR_line_MHz": 26.9}, "Zn": {"Vzz_1e21_V_per_m2": -0.98, "asymmetry": 0.0, "isotope": "67Zn", "quadrupole_coupling_size_MHz": 2.89, "highest_NQR_line_MHz": 0.868}, "S1": {"Vzz_1e21_V_per_m2": 2.31, "asymmetry": 0.0, "isotope": "33S", "quadrupole_coupling_size_MHz": 3.87, "highest_NQR_line_MHz": 1.94}, "S2": {"Vzz_1e21_V_per_m2": 1.35, "asymmetry": 0.0, "isotope": "33S", "quadrupole_coupling_size_MHz": 2.26, "highest_NQR_line_MHz": 1.13}}}, "structure": {"cell": {"a": 3.974, "c": 19.831}, "sites": [["Hg", "3a", 0, 0, 0], ["Zn", "3a", 0, 0, 0.4956], ["S", "3a", 0, 0, 0.1272], ["S", "3a", 0, 0, 0.6123]], "relaxed_in": "r²SCAN", "starting_structure": "a calculated one from the Materials Project"}, "ground_state": {"method": "r²SCAN", "program": "dft", "energy_above_hull_meV_per_atom": 53, "magnetic_order": "none"}, "notes_on_the_results": {"notes": ["The remaining notes are on the crystal's structure and ground state.", "Another structure of this formula, one built by analogy in space group P-4m2, lies 20 meV per atom below the crystal.", "Without spin–orbit coupling, a narrow gap in r²SCAN of a compound of Sb, Te, Hg or Tl can be too wide as well as too narrow."]}, "run_times": {"this_property": ["r²SCAN single point with electric field gradients (4 atoms, 500 k-points): 6 s on 4 vCPUs (Intel Xeon)."]}}